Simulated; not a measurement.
{"formula": "Mn7F18", "space_group": "P-1", "property": "band gap and magnetic moments under pressure", "method": {"name": "r²SCAN+U (U = 1.7 eV on Mn), from cells of slightly less and more volume with the shape and atoms relaxed, at 0 K", "program": "dft", "known_error": "In our tests of r²SCAN on nine mostly stiff crystals without moments, the gap's dE/d ln V was on average 1.0 eV from the measured one and its dE/dP 7 meV per GPa, though a soft crystal's error per GPa can be many times that, and those tests say nothing of a magnet's slopes."}, "notes": ["The remaining notes are on the crystal's structure and ground state.", "In our tests on five chlorides and bromides, the gap in r²SCAN with a U was up to 1.5 eV too narrow. We have tested no fluoride, whose gap may be several eV too narrow.", "r²SCAN+U can choose the wrong magnetic order, or give one to a crystal that really has none."], "caution": "Some of these results are doubtful; see the notes after them.", "structure": {"cell": {"a": 7.083, "b": 7.427, "c": 7.994, "alpha": 93.86, "beta": 95.03, "gamma": 115.08}, "sites": [["Mn", "1a", 0, 0, 0], ["Mn", "2i", 0.1699, 0.3757, 0.7009], ["Mn", "2i", 0.2018, 0.8816, 0.6868], ["Mn", "2i", 0.3952, 0.2855, 0.3828], ["F", "2i", 0.0737, 0.2428, 0.9136], ["F", "2i", 0.0805, 0.7784, 0.4358], ["F", "2i", 0.1087, 0.1417, 0.2616], ["F", "2i", 0.0984, 0.5867, 0.7344], ["F", "2i", 0.2442, -0.0051, 0.9389], ["F", "2i", 0.2665, 0.1776, 0.6209], ["F", "2i", 0.3295, 0.5078, 0.4753], ["F", "2i", 0.4411, 0.5393, 0.7997], ["F", "2i", 0.4914, 0.9017, 0.6603]], "relaxed_in": "r²SCAN+U (U = 1.7 eV on Mn)", "starting_structure": "a calculated one from the Materials Project"}, "values": {"gap_slope_with_pressure_meV_per_GPa": -27.3, "gap_slope_with_log_volume_eV": 0.65, "least_direct_gap_slope_with_log_volume_eV": 0.6, "log_moment_slope_with_log_volume": 0.02, "hydrostatic_bulk_modulus_GPa": 23.9}, "ground_state": {"method": "r²SCAN+U", "program": "dft", "energy_above_hull_meV_per_atom": 48, "band_gap_eV": 0.12, "magnetic_order": "ferromagnetic"}, "notes_on_the_results": {"notes": ["With 1% less and more volume (steps of 0.01 in ln V), and the shape and atoms relaxed, in the same magnetic order, the pressure changes by +0.24 and −0.24 GPa, which is a bulk modulus of 23.9 GPa. Each 1% of volume changes a by 0.24%, b by 0.14% and c by 0.54%, and the angles too.", "The r²SCAN+U gap changes by −7 meV when squeezed and by +6 meV when stretched, so dE/d ln V is 0.65 eV and dE/dP is −27.3 meV per GPa.", "The least direct gap changes by −6 meV when squeezed and by +6 meV when stretched, so its dE/d ln V is 0.60 eV and its dE/dP is −25.2 meV per GPa.", "The integral of the spin density's size, which is 1.26 μB per atom, changes by −0.02% when squeezed and by +0.02% when stretched, so d ln m/d ln V is 0.02. The net moment doesn't change.", "A slope of under 1 eV in the volume is within the method's error, so even its sign is unsure."]}, "run_times": {"this_property": ["r²SCAN+U relaxation in a fixed cell, 9 runs (25 atoms, 120 k-points, spin-polarised): from 54 s (2 steps) to 2.5 min (7 steps) on 16 vCPUs (AMD EPYC), summing to 16 min.", "r²SCAN+U single point with band energies, 3 runs (25 atoms, 120 k-points, spin-polarised): from 56 s (bands at 205 k-points) to 69 s (bands at 204 k-points) on 16 vCPUs (AMD EPYC), summing to 3.2 min.", "Together these used 5.1 vCPU-hours."]}}